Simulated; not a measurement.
{"formula": "Sc2OCl3", "space_group": "C2/m", "property": "band gap", "method": {"name": "HSE06, without phonons or spin–orbit coupling, but for the values that name the coupling", "program": "dft", "known_error": "In our tests on 150 semiconductors to which it gave 1 to 4 eV, HSE06 missed the measured gap by 0.3 eV on average, and was up to about 1 eV too narrow in ionic ones."}, "notes": ["Coordinates of k are in the reciprocal axes of the conventional cell."], "values": {"band_gap_eV": 1.44, "gap_type": "direct", "valence_top_at": "zone-boundary point k = (0, 0, 0.5)", "conduction_bottom_at": "zone-boundary point k = (0, 0, 0.5)", "least_direct_gap_eV": 1.44, "band_gap_with_spin_orbit_eV": 1.44}, "structure": {"cell": {"a": 15.367, "b": 3.583, "c": 9.934, "beta": 121.83}, "sites": [["Sc", "4i", 0.0784, 0, 0.455], ["Sc", "4i", 0.3665, 0, 0.2139], ["O", "4i", 0.0819, 0, 0.6691], ["Cl", "4i", 0.1663, 0, 0.0143], ["Cl", "4i", 0.2805, 0, 0.3864], ["Cl", "4i", 0.4567, 0, 0.7607]], "relaxed_in": "r²SCAN+rVV10", "starting_structure": "a calculated one from the Alexandria database"}, "ground_state": {"method": "r²SCAN+rVV10", "program": "dft", "energy_above_hull_meV_per_atom": 15, "band_gap_eV": 1.01, "magnetic_order": "none"}, "notes_on_the_results": {"notes": ["The valence bands are as high at a point near k = (0.09, 0.44, −0.48), to within 0.01 eV.", "Spin–orbit coupling doesn't change the gap in r²SCAN on this structure, and so is taken not to change HSE06's."]}, "run_times": {"this_property": ["HSE06 single point with band energies (12 atoms, 81 k-points, bands at 10 k-points): 18 s on 16 vCPUs (AMD EPYC).", "r²SCAN single point, 2 runs (12 atoms): 9 s (40 k-points) and 20 s (192 k-points) on 4 vCPUs (Intel Xeon).", "r²SCAN single point with band energies (12 atoms, 40 k-points, bands at 90 k-points): 9 s on 16 vCPUs (Intel Xeon).", "r²SCAN single point with band energies (12 atoms, 40 k-points, bands at 62 k-points): 20 s on 4 vCPUs (Intel Xeon).", "r²SCAN+SOC single point with band energies (12 atoms, 40 k-points, with a search for the band edges over many further k-points): 17 s on 16 vCPUs (Intel Xeon).", "Together these used 15 vCPU-minutes.", "Of these, the runs added for a study of the band edges with spin–orbit coupling (methods run: r²SCAN, r²SCAN+SOC) used 10 vCPU-minutes.", "A calculation may also rest on runs that weren't added for it."]}}